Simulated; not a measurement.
{"formula": "CaLa", "space_group": "P4/nmm", "property": "magnetic moments under pressure", "method": {"name": "r²SCAN, from cells of slightly less and more volume with the shape and atoms relaxed, at 0 K", "program": "dft", "known_error": "In our tests of r²SCAN on three strongly magnetic metals, the net moment's fall with pressure was within 12% of the measured one in two of them, but three times too small in YFe₂, and in 29 crystals whose d ln m/d ln V was 1 or more, another meta-GGA found no magnetic order in half, and typically differed by a factor of two in the rest."}, "caution": "The crystal's structure or ground state is in some doubt; see the notes after the results.", "values": {"log_moment_slope_with_log_volume": 1.62, "hydrostatic_bulk_modulus_GPa": 20.1}, "structure": {"origin_choice": 2, "cell": {"a": 3.839, "c": 11.152}, "sites": [["Ca", "2c", 0.25, 0.25, 0.1319], ["La", "2c", 0.25, 0.25, 0.6132]], "relaxed_in": "r²SCAN", "starting_structure": "a calculated one from the Alexandria database"}, "ground_state": {"method": "r²SCAN", "program": "dft", "energy_above_hull_meV_per_atom": 14, "magnetic_order": "antiferromagnetic"}, "notes_on_the_results": {"notes": ["With 2% less and more volume (steps of 0.02 in ln V), and the shape and atoms relaxed, in the same magnetic order, the pressure changes by +0.41 and −0.39 GPa, which is a bulk modulus of 20.1 GPa. Each 1% of volume changes a by 0.34% and c by 0.32%.", "The integral of the spin density's size, which is 0.54 μB per atom, changes by −3.46% when squeezed and by +3.01% when stretched, so d ln m/d ln V is 1.62.", "The remaining notes are on the crystal's structure and ground state.", "Learned potentials relaxed some other structures of this formula and put them higher, and DFT didn't calculate them, so one may still be lower.", "DFT often gives a metal weak moments that the real one lacks, so this one's may not be real."]}, "run_times": {"this_property": ["r²SCAN relaxation in a fixed cell, 9 runs (8 atoms, 270 k-points, spin-polarised): from 59 s (1 step) to 2.0 min (2 steps) on 16 vCPUs (Intel Xeon), summing to 13 min."]}}